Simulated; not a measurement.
{"material": "amorphous SiO₂/largely crystalline HfO₂ with an oxide layer of Sn", "family": "dipole layers between amorphous silica and largely crystalline hafnia", "design": {"dopant": "Sn", "codopant": null, "share": 50}, "added_cations_1e14_per_cm2": {"Sn": 7.26}, "method": "Learned potentials made this structure. NEP89 quenched the two films, and PET-MAD relaxed them, and then, with every mass set to 25 u, melted the middle of the stack at 5000 K, held it at 3200 K for 4.5 ps, cooled it to 1400 K in 9 ps and then to 100 K, and relaxed it. r²SCAN at 500 eV (PAW, Γ point, dipole correction) then relaxed it for up to 12 steps, towards 0.12 eV/Å. Atoms tagged 0 stayed where the potentials put them, and those tagged 2 moved as one body. The undoped stacks' and crystalline oxides' values were calculated beforehand in the DFT code, with the same PAW files. A threshold shift is the vacuum step of a blank, which is the same stack with a layer of HfO₂, less this stack's.", "check_against_measurements": "This method missed its check: for six elements, differences between mean shifts were 0.32 V off, where 0.25 was allowed and predicting no change gives 0.44. That supports a large change's direction, and not its size. The other quantities are unchecked. No measured shift was compared for Sn.", "limits": "There is no silicon channel, gate metal or fixed charge, and the layer was put at the interface by hand. The potentials have no explicit long-range electrostatics. PET-MAD's energies favour large dipoles more than r²SCAN's do, so it probably exaggerates differences between layers. The slab's free faces can set its gap. The melt's height is fixed by an assumed volume for each oxide, which the added thickness mostly repeats.", "note": "This is one small glass. Its step scatters from glass to glass by 0.6 to 1.2 V, depending on the layer, so only the mean of many is a prediction. A state's shares are as the DFT code divides it among the atoms, and another division would give other shares.", "zero_of_the_shifts": "The blank only adds HfO₂ to HfO₂, which should shift nothing, yet its vacuum step lies 0.26 ± 0.05 V from that of the stack with no layer, for an unknown cause. So the zero of these shifts is unsure by about that much, and those from the blank were mostly more negative than the measured ones. This layer's mean shift is negative from the blank and positive from the stack with no layer, so the calculation doesn't show which way it moves a threshold.", "threshold_shift_of_all_cells_V": {"mean": -0.005, "standard_error": 0.066, "cells": 121, "mean_from_the_stack_with_no_layer": 0.246}, "r2SCAN": {"vacuum_step_hafnia_less_silica_eV": -1.087, "slab_gap_eV": 2.439, "highest_filled_state_shares": {"O": 0.95, "Si": 0.0, "Hf": 0.04, "Sn": 0.0}, "lowest_empty_state_shares": {"O": 0.55, "Si": 0.01, "Hf": 0.05, "Sn": 0.39}, "threshold_shift_V": -0.283, "largest_force_left_eV_per_angstrom": 0.096, "dopants": {"Sn": {"effective_coordination_number": 4.86, "oxygen_bond_angstrom": 2.022, "share_of_its_oxygens_on_Si": 0.44, "share_of_its_oxygens_on_Hf": 0.65}}, "Si_O_Si_bridges": 41, "oxygens_on_one_Si": 15, "O_O_bonds": 0}, "structure_from_the_learned_potentials": {"cell_angstrom": [10.5, 10.5, 29.0], "elements": "O O Si O O O O Si Si O O Si O O O Si O O Si Si Si O O Si O O O Si O O Si Si O O O O O Si Si O O O Si Si O O Si O O Si O O O O O O O O O Si O Si Si O O O O Si Si O O Si Hf O O O Hf Hf O O O Hf O Hf O Hf Hf O O Hf Hf O O O O Hf O O O O Hf Hf O Hf Hf O O O O O O O O O Hf Hf Hf Hf O O O O O Hf O O Hf O O O O Hf O O O Hf Hf O O O Hf O O O O O O Sn Sn Sn O Sn O Sn O O O Sn Sn O O O O O O O O Sn", "tags": "100010111010110001101101111100110011101101010001000101011110010100001000112212121111212222222122211212122112112211121222122111111112122211221221111111111111111111111111", "positions_angstrom": [[9.918, 6.225, 9.706], [0.514, 7.755, 7.906], [7.578, 5.099, 5.944], [5.448, 2.96, 7.299], [1.571, 1.05, 10.19], [6.96, 9.418, 5.727], [9.408, 8.032, 11.616], [9.45, 6.431, 11.245], [2.871, 0.373, 9.47], [1.35, 4.02, 5.36], [4.458, 9.237, 13.041], [0.034, 3.964, 6.344], [2.146, 5.022, 13.359], [4.912, 7.037, 17.622], [3.249, 5.728, 5.59], [6.077, 6.374, 8.198], [7.47, 6.648, 5.371], [7.942, 5.872, 11.507], [1.073, 4.4, 12.283], [3.808, 7.034, 6.354], [3.912, 5.501, 12.937], [5.531, 6.403, 12.651], [5.039, 7.69, 5.526], [7.181, 1.254, 11.978], [0.309, 8.856, 19.849], [8.139, 9.551, 9.847], [7.63, 1.574, 10.396], [6.525, 6.663, 11.358], [6.71, 7.757, 7.631], [0.316, 5.029, 7.536], [7.936, 0.509, 9.177], [4.274, 0.024, 12.095], [4.504, 6.445, 7.728], [2.979, 3.756, 7.431], [8.099, 10.413, 12.342], [3.206, 1.076, 12.722], [10.446, 5.561, 12.175], [4.164, 3.02, 8.256], [0.868, 9.572, 14.324], [5.653, 0.8, 11.867], [4.05, 3.232, 5.108], [2.058, 5.978, 9.178], [5.555, 2.891, 5.692], [8.181, 9.089, 11.393], [9.461, 0.794, 8.538], [3.743, 1.508, 8.664], [9.966, 0.881, 7.009], [6.815, 8.24, 11.629], [0.534, 10.145, 6.696], [2.902, 4.169, 5.84], [2.411, 9.718, 8.436], [6.054, 6.354, 9.829], [6.595, 4.036, 5.18], [4.61, 4.059, 13.159], [0.008, 2.388, 6.732], [3.438, 4.129, 18.208], [2.078, 4.993, 16.381], [1.808, 4.03, 10.873], [3.532, 5.852, 11.369], [0.559, 6.25, 8.547], [9.084, 4.483, 5.779], [3.259, 3.875, 16.594], [1.488, 8.949, 7.35], [4.13, 4.035, 9.552], [8.576, 0.774, 6.199], [6.12, 1.372, 5.517], [6.996, 5.216, 7.48], [7.029, 0.372, 6.453], [2.927, 4.988, 10.143], [2.605, 8.134, 6.464], [6.599, 0.377, 8.078], [6.583, 7.89, 6.007], [9.191, 0.381, 16.499], [1.718, 7.832, 16.365], [6.531, 5.462, 23.884], [1.612, 0.214, 22.078], [4.615, 3.725, 19.83], [2.723, 8.961, 22.36], [10.149, 2.099, 15.804], [9.388, 3.712, 21.88], [5.514, 1.826, 19.992], [1.477, 6.541, 14.949], [5.92, 3.564, 18.179], [9.56, 3.738, 19.764], [4.088, 1.964, 23.849], [1.377, 8.784, 18.069], [0.136, 0.21, 23.466], [4.142, 0.214, 21.884], [9.337, 1.963, 23.84], [2.726, 1.963, 22.369], [7.973, 5.461, 22.357], [9.336, 5.466, 23.836], [6.532, 8.957, 23.885], [3.014, 1.926, 19.963], [1.28, 1.962, 23.892], [5.387, 0.208, 23.469], [4.139, 3.711, 21.885], [3.094, 9.05, 20.258], [5.534, 0.34, 17.855], [6.858, 3.709, 22.078], [4.212, 7.225, 19.724], [5.386, 7.208, 23.463], [2.465, 7.171, 18.681], [5.386, 3.71, 23.47], [7.974, 1.96, 22.362], [4.664, 4.26, 15.92], [0.098, 5.68, 19.579], [1.609, 3.712, 22.079], [3.024, 5.314, 20.296], [5.466, 8.834, 19.378], [9.386, 7.21, 21.873], [6.859, 0.21, 22.075], [10.005, 9.398, 15.283], [9.95, 6.156, 15.36], [6.975, 1.867, 18.501], [0.134, 3.711, 23.468], [6.031, 8.802, 17.371], [2.723, 5.463, 22.363], [1.278, 5.464, 23.886], [9.39, 0.215, 21.878], [7.679, 6.786, 17.836], [4.137, 7.209, 21.879], [6.531, 1.958, 23.889], [4.336, 0.118, 19.664], [8.388, 0.366, 18.37], [1.241, 8.104, 13.77], [9.657, 10.492, 19.855], [7.787, 9.29, 16.471], [6.606, 7.252, 15.507], [9.974, 7.903, 17.792], [3.674, 6.576, 14.23], [0.134, 7.211, 23.46], [8.233, 8.925, 20.261], [1.605, 7.212, 22.068], [4.089, 8.959, 23.835], [7.973, 8.96, 22.355], [6.132, 5.477, 17.471], [8.514, 3.641, 18.027], [6.857, 7.211, 22.067], [1.28, 8.958, 23.885], [9.162, 7.203, 19.65], [9.338, 8.962, 23.83], [4.087, 5.464, 23.84], [0.764, 3.588, 18.392], [5.51, 5.569, 19.564], [2.002, 10.367, 15.186], [0.355, 0.209, 17.834], [5.171, 7.906, 14.261], [1.777, 5.315, 18.615], [5.811, 3.147, 14.424], [0.17, 1.778, 19.954], [1.373, 1.344, 12.116], [3.754, 10.113, 10.601], [3.691, 0.465, 16.026], [4.99, 1.459, 14.966], [8.137, 2.17, 20.215], [2.754, 2.294, 16.643], [8.796, 7.56, 16.162], [1.607, 1.761, 18.484], [4.71, 9.186, 15.861], [7.591, 1.722, 16.379], [7.248, 2.412, 13.119], [2.911, 10.483, 17.982], [7.16, 4.387, 15.468], [0.478, 2.971, 12.75], [8.278, 5.419, 20.269], [0.393, 10.489, 13.068], [8.742, 3.388, 16.064]]}, "structure_after_r2SCAN": {"cell_angstrom": [10.5, 10.5, 29.0], "elements": "O O Si O O O O Si Si O O Si O O O Si O O Si Si Si O O Si O O O Si O O Si Si O O O O O Si Si O O O Si Si O O Si O O Si O O O O O O O O O Si O Si Si O O O O Si Si O O Si Hf O O O Hf Hf O O O Hf O Hf O Hf Hf O O Hf Hf O O O O Hf O O O O Hf Hf O Hf Hf O O O O O O O O O Hf Hf Hf Hf O O O O O Hf O O Hf O O O O Hf O O O Hf Hf O O O Hf O O O O O O Sn Sn Sn O Sn O Sn O O O Sn Sn O O O O O O O O Sn", "tags": "100010111010110001101101111100110011101101010001000101011110010100001000112212121111212222222122211212122112112211121222122111111112122211221221111111111111111111111111", "positions_angstrom": [[9.93, 6.177, 9.69], [0.514, 7.755, 7.906], [7.578, 5.099, 5.944], [5.448, 2.96, 7.299], [1.608, 1.037, 10.161], [6.96, 9.418, 5.727], [9.437, 7.9, 11.619], [9.502, 6.308, 11.237], [2.894, 0.363, 9.448], [1.35, 4.02, 5.36], [4.46, 9.078, 12.923], [0.034, 3.964, 6.344], [2.24, 4.708, 13.192], [5.079, 6.577, 17.245], [3.249, 5.728, 5.59], [6.077, 6.374, 8.198], [7.47, 6.648, 5.371], [8.004, 5.724, 11.457], [1.101, 4.209, 12.125], [3.808, 7.034, 6.354], [3.939, 5.247, 12.785], [5.586, 6.186, 12.527], [5.039, 7.69, 5.526], [7.251, 1.111, 11.935], [0.41, 8.45, 19.541], [8.163, 9.468, 9.821], [7.673, 1.482, 10.384], [6.604, 6.523, 11.304], [6.71, 7.757, 7.631], [0.316, 5.029, 7.536], [7.954, 0.44, 9.156], [4.326, -0.09, 12.032], [4.504, 6.445, 7.728], [2.979, 3.756, 7.431], [8.145, 10.276, 12.32], [3.261, 0.964, 12.692], [10.491, 5.389, 12.121], [4.164, 3.02, 8.256], [0.912, 9.165, 13.909], [5.711, 0.691, 11.858], [4.05, 3.232, 5.108], [2.08, 6.014, 9.12], [5.555, 2.891, 5.692], [8.231, 8.967, 11.36], [9.461, 0.794, 8.538], [3.743, 1.508, 8.664], [9.966, 0.881, 7.009], [6.873, 8.1, 11.622], [0.534, 10.145, 6.696], [2.902, 4.169, 5.84], [2.411, 9.718, 8.436], [6.085, 6.282, 9.802], [6.595, 4.036, 5.18], [4.693, 3.815, 12.857], [0.008, 2.388, 6.732], [3.446, 3.6, 17.839], [2.117, 4.638, 16.069], [1.785, 3.974, 10.677], [3.511, 5.796, 11.3], [0.559, 6.25, 8.547], [9.084, 4.483, 5.779], [3.263, 3.475, 16.221], [1.488, 8.949, 7.35], [4.171, 4.049, 9.521], [8.576, 0.774, 6.199], [6.12, 1.372, 5.517], [6.996, 5.216, 7.48], [7.029, 0.372, 6.453], [2.92, 4.976, 10.048], [2.605, 8.134, 6.464], [6.599, 0.377, 8.078], [6.583, 7.89, 6.007], [9.347, 0.022, 16.1], [1.867, 7.642, 16.028], [6.59, 5.02, 23.448], [1.671, -0.228, 21.642], [4.682, 3.25, 19.424], [2.782, 8.519, 21.924], [10.23, 1.758, 15.365], [9.448, 3.27, 21.444], [5.594, 1.404, 19.62], [1.585, 6.273, 14.728], [5.967, 3.107, 17.761], [9.61, 3.32, 19.338], [4.148, 1.522, 23.412], [1.605, 8.407, 17.87], [0.196, -0.231, 23.029], [4.201, -0.227, 21.448], [9.397, 1.522, 23.404], [2.785, 1.522, 21.933], [8.032, 5.019, 21.92], [9.395, 5.025, 23.4], [6.592, 8.515, 23.449], [3.085, 1.491, 19.579], [1.339, 1.52, 23.456], [5.447, -0.234, 23.033], [4.199, 3.269, 21.449], [3.084, 8.631, 19.715], [5.77, -0.133, 17.593], [6.918, 3.267, 21.641], [4.317, 6.737, 19.291], [5.445, 6.767, 23.027], [2.592, 6.668, 18.226], [5.446, 3.268, 23.034], [8.034, 1.519, 21.926], [4.665, 3.915, 15.583], [0.183, 5.241, 19.224], [1.668, 3.27, 21.643], [3.093, 4.864, 19.879], [5.53, 8.368, 19.049], [9.446, 6.769, 21.437], [6.918, -0.232, 21.639], [10.054, 8.989, 14.86], [10.071, 5.819, 15.066], [7.052, 1.436, 18.093], [0.193, 3.27, 23.032], [6.195, 8.365, 17.06], [2.782, 5.022, 21.926], [1.338, 5.022, 23.45], [9.45, -0.226, 21.442], [7.8, 6.462, 17.499], [4.196, 6.767, 21.442], [6.591, 1.516, 23.453], [4.466, -0.306, 19.262], [8.579, 0.07, 17.946], [1.345, 7.716, 13.382], [9.76, 10.07, 19.452], [7.944, 8.947, 16.199], [6.747, 7.016, 15.168], [10.155, 7.503, 17.461], [3.751, 6.3, 14.082], [0.193, 6.769, 23.024], [8.308, 8.516, 19.802], [1.665, 6.77, 21.632], [4.148, 8.518, 23.399], [8.032, 8.518, 21.918], [6.333, 5.032, 17.167], [8.562, 3.358, 17.586], [6.916, 6.769, 21.631], [1.34, 8.516, 23.449], [9.258, 6.785, 19.246], [9.397, 8.52, 23.394], [4.146, 5.022, 23.404], [0.794, 3.15, 17.98], [5.595, 5.098, 19.194], [1.997, 10.069, 14.72], [0.52, -0.218, 17.427], [5.244, 7.648, 14.018], [1.83, 4.858, 18.247], [5.8, 2.876, 14.198], [0.267, 1.356, 19.569], [1.411, 1.146, 12.09], [3.804, 10.074, 10.534], [3.684, 0.086, 15.563], [5.125, 1.112, 14.746], [8.207, 1.768, 19.785], [2.737, 1.911, 16.163], [8.948, 7.242, 15.833], [1.697, 1.361, 18.096], [4.785, 8.85, 15.625], [7.7, 1.343, 15.98], [7.373, 2.279, 13.051], [3.071, 10.159, 17.561], [7.186, 4.094, 15.243], [0.482, 2.787, 12.581], [8.335, 4.988, 19.83], [0.434, 10.097, 12.652], [8.789, 3.014, 15.632]]}, "run_times": ["melt and quench of 2 cells with the learned potential PET-MAD, 64 runs (168 atoms): 2,210 to 6,397 s each on 4 vCPUs (AMD EPYC, Intel Xeon).", "r²SCAN relaxation, 126 runs (168 atoms): 108 to 1,826 s each on 16 vCPUs (AMD EPYC, Intel Xeon).", "HSE06 single point, 4 runs (168 atoms): 455 to 894 s each on 16 vCPUs (AMD EPYC, Intel Xeon)."]}